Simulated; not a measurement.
{"formula": "BiGeTe3", "space_group": "P-31m", "property": "point defect", "of": {"defect": "As on Te's site"}, "method": {"name": "r²SCAN+rVV10 supercell at one k-point, searched from several starting structures in PBEsol, corrected for its size, and set against HSE06's band edges", "program": "VASP 6.6.1, with our DFT code for the band edges and the permittivity, and pydefect 0.10.1 for the correction", "known_error": "Twenty-four acceptors' levels were 0.26 eV from measured ones on average, and mostly too deep; formation energies were 0.5 eV off for Schottky and Frenkel pairs, nearly all in halides, and a like calculation of neutral oxygen vacancies was 0.8 eV off."}, "notes": ["Charges from +1 to −1 were calculated, in a supercell of 50 atoms whose images lie 10.3 Å apart. There, at one mean-value k-point, away from Γ, VASP relaxed eight defect structures with PBEsol, and then, with r²SCAN+rVV10, the best at each charge that the defect held. A relaxation stops, often at its first step in the second functional, once it is predicted to gain under 4 meV more in the first or 8 meV in the second, and that gain is counted. One that runs out of steps may have up to 50 meV left. The size correction (after Kumagai and Oba) uses a static permittivity of 11 to 36 by axis, from our DFT code's perturbation theory with r²SCAN. That functional gives this crystal a direct gap of only 0.54 eV, so the permittivity is a rough one, from a coarse k-mesh that avoids the points of high symmetry.", "Only the nearest neighbours are listed, so longer bonds may be left out.", "The remaining notes are on the crystal's structure and ground state.", "Without spin–orbit coupling, the gap in r²SCAN+rVV10 of a compound of Pb, Bi or Po can be far wider than the real one, as it is in PbTe and Bi₂Te₃.", "With spin–orbit coupling a gap in r²SCAN+rVV10 is usually too narrow, so it needn't be nearer the real one than the gap without."], "structure": {"cell": {"a": 7.359, "c": 7.258}, "sites": [["Bi", "2c", "1/3", "2/3", 0], ["Ge", "2e", 0, 0, 0.1661], ["Te", "6k", 0.3349, 0, 0.277]], "relaxed_in": "r²SCAN+rVV10", "starting_structure": "a calculated one, made by putting other elements into a structure from the Materials Project or the Crystallography Open Database and relaxing it with the learned potential PET-OMat"}, "values": {"host_band_gap_eV": 0.75, "stable_charges": [0, -1], "transition_levels": [{"charges": "0/-1", "above_valence_band_eV": 0.01, "below_conduction_band_eV": 0.74, "kind": "shallow acceptor"}], "formation_energy_with_fermi_level_at_valence_band_top_eV": {"0": 0.81, "-1": 0.82}, "formation_energy_with_fermi_level_in_mid_gap_eV": 0.45, "growth_for_these_energies": {"favours_the_defect": "most", "chemical_potentials_from_elements_at_0_K_eV": {"As": -0.07, "Te": -0.15}, "in_equilibrium_with": ["solid Bi₂Te₃ from the Materials Project", "solid GeAs₂ from the Materials Project", "solid GeAs from the Materials Project"]}}, "ground_state": {"method": "r²SCAN+rVV10", "program": "our DFT code", "energy_above_hull_meV_per_atom": 0, "magnetic_order": "none"}, "notes_on_the_results": {"notes": ["Aligned by the mean electrostatic potential, HSE06's valence-band top lies 0.13 eV below r²SCAN+rVV10's, and its conduction-band bottom 0.13 eV above r²SCAN+rVV10's, whose gap is 0.49 eV with the supercell's settings. Spin–orbit coupling is left out, and may narrow that gap by up to about 1 eV. Unless it is said below, a deep level stays put while those edges move, so its depth changes by that edge's shift.", "The level (0/−1) is shallow: no deeper state of its hole was found by a search that began in PBEsol, and a hydrogen-like model with a calculated band mass of 0.45 free-electron masses binds it by roughly 0.011 eV.", "At a charge of −1, it has 1 Ge at 2.41 Å and 2 Bi at 2.87 Å, where Te had 1 Ge at 2.59 Å."]}, "run_times": {"this_property": ["Our DFT code, r²SCAN single point, 2 runs (10 atoms): 6 s (36 k-points) and 9 s (5×5×5 k-mesh) on 4 vCPUs (AMD EPYC).", "Our DFT code, r²SCAN single point with band energies (10 atoms, 81 k-points, bands at 66 k-points): 9 s on 16 vCPUs (AMD EPYC).", "Our DFT code, r²SCAN single point with band energies, 2 runs (10 atoms, 81 k-points): 10 s (bands at 22 k-points) and 10 s (bands at 21 k-points) on 4 vCPUs (AMD EPYC).", "Our DFT code, HSE06 single point with band energies (10 atoms, 4×4×4 k-mesh, bands at 1 k-point): 49 s on 16 vCPUs (AMD EPYC).", "Our DFT code, r²SCAN single point with band energies (10 atoms, 4×4×4 k-mesh, bands at 4 k-points): 7 s on 4 vCPUs (Intel Xeon Platinum 8488C).", "Our DFT code, r²SCAN DFPT permittivity and Born charges with their ground state (10 atoms, 3×3×3 k-mesh): 6.8 min on 4 vCPUs (Intel Xeon 6975P-C).", "Our DFT code, r²SCAN DFPT Γ-point phonons with their ground state (10 atoms, 3×3×3 k-mesh): 20 min on 4 vCPUs (AMD EPYC 9R45).", "pydefect, finite-size charge corrections, 7 runs: 2 to 3 s each on 4 vCPUs (AMD EPYC), summing to 15 s.", "Its runs, timed or not, include those on the perfect crystal, and any on an element, but not those behind its hull of competing phases."]}}